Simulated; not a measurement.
{"formula": "CaRh6Sn3Si", "space_group": "P-6m2", "property": "optical response and colour of a metal", "method": {"name": "r²SCAN", "program": "dft", "known_error": "In our tests on 21 metals, its reflectance near 633 nm missed the measured one by 4 percentage points in the median, but by 19 to 28 in copper, TiN and AuAl₂, and in an earlier test by 38 in VN."}, "notes": ["The spectrum is that of independent particles, without local fields or spin–orbit coupling. The free electrons' damping isn't calculated, but taken as 0.1 eV. The transitions between bands are smeared by 0.1 eV, and their lifetimes, which would smooth peaks and dips, are left out.", "A reflectance is a flat surface's at normal incidence, and the colour is that of its mirror reflection in daylight. They and ε are means over polarisations. The film is free-standing and has that mean ε, and the sunlight is AM1.5G. The sphere is far smaller than the wavelength, and a value for a range is a mean over photon energy.", "The lowest plasmon is taken as the first energy at which ε₁ rises through zero with an ε₂ under 2, or under 5 if that zero is sharp. The strongest peak of energy loss can lie far higher. Over 8 eV ε₁ often grazes zero, so the plasmon can be many eV wide, and another zero could have counted. Its energy hasn't been tested against measurement."], "structure": {"cell": {"a": 7.465, "c": 3.904}, "sites": [["Ca", "1a", 0, 0, 0], ["Rh", "3j", 0.5215, 0.4785, 0], ["Rh", "3k", 0.2109, 0.7891, 0.5], ["Sn", "3k", 0.8062, 0.1938, 0.5], ["Si", "1c", "1/3", "2/3", 0]], "relaxed_in": "r²SCAN", "starting_structure": "a guess, made by putting other elements into another crystal's structure, and relaxing or resizing it with learned potentials"}, "values": {"unscreened_plasma_energy_of_free_electrons_eV": 3.22, "least_unscreened_plasma_energy_over_polarisations_eV": 3.0, "polarisation_of_plasmon_and_onset": "none, as they are those of the mean ε", "lowest_plasmon_eV": 15.94, "interband_onset_eV": null, "reflectance_percent": {"450 nm": 51, "550 nm": 53, "633 nm": 54, "650 nm": 55}, "permittivity_at_633_nm": {"ε1": -0.75, "ε2": 19}, "interband_ε2": {"0.5 eV": 58, "0.75 eV": 45, "1 eV": 33, "1.25 eV": 30, "1.5 eV": 24, "2 eV": 18, "3 eV": 12, "5 eV": 7.4}, "plasmonic_quality_−ε1/ε2_at_633_nm": 0.04, "colour_CIELAB": {"L*": 77, "a*": 1, "b*": 2, "C*": 2}, "sunlight_absorbed_by_an_opaque_piece_percent": 43, "daylight_through_a_10_nm_film_percent": 25, "width_of_hyperbolic_range_eV": 0.0, "absorption_of_a_small_sphere_in_water_um2_per_um3": {"400 to 700 nm": 16, "700 to 1350 nm": 5.0}, "mean_interband_ε2_from_800_to_2500_nm": 37}, "ground_state": {"method": "r²SCAN", "program": "dft", "energy_above_hull_meV_per_atom": 0, "magnetic_order": "none"}, "notes_on_the_results": {"notes": ["The free electrons' plasma energy is 3.22 eV (3.3 across c and 3.0 along c). The mean ε₁ first rises through zero at 0.98 eV, but with an ε₂ of 35 that is too damped to count as a plasmon. The lowest zero that is sharp, or has little loss, is the plasmon at 15.94 eV.", "The mean ε₂ of the transitions between bands is already over 1 at 0.3 eV, the lowest energy that is looked at, so no onset is given. A clear window, in which it stays under 1 just above the plasmon, is looked for only where the plasmon lies under 5 eV.", "At 633 nm, by axis, ε is −3.3 + 18i across c and 4.3 + 21i along c. Depending on the polarisation, it reflects 56% across c and 52% along c, a contrast of 4 points.", "The absorption of a small sphere of it in water has no strong, clear peak between 0.5 and 5 eV, but rises to 58 μm² per μm³ by 5 eV. The sphere's plasmon needs ε₁ near −3.5 and a small ε₂.", "From 0.45 eV to 2.91 eV, ε₁ is negative for one polarisation and positive for another, and that is the widest of several such stretches. But to count as hyperbolic it has to be larger in size than ε₂ in both, and no such range is 0.05 eV wide. Within that stretch it comes nearest at 0.83 eV, where ε is −11 + 45i across c and 7.3 + 30i along c."]}, "run_times": {"this_property": ["r²SCAN single point with independent-particle optics (11 atoms, 396 k-points, 172 bands, k·p interpolation between the k-points): 2.4 min on 4 vCPUs (AMD EPYC)."]}}